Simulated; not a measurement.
{"material": "amorphous SiO₂/largely crystalline HfO₂ with an oxide layer of 75% Ag and 25% C", "family": "dipole layers between amorphous silica and largely crystalline hafnia", "design": {"dopant": "C", "codopant": "Ag", "share": 75}, "added_cations_1e14_per_cm2": {"Ag": 5.44, "C": 1.81}, "method": "Learned potentials made this structure. NEP89 quenched the two films, and PET-MAD relaxed them, and then, with every mass set to 25 u, melted the middle of the stack at 5000 K, held it at 3200 K for 4.5 ps, cooled it to 1400 K in 9 ps and then to 100 K, and relaxed it. r²SCAN at 500 eV (PAW, Γ point, dipole correction) then relaxed it for up to 12 steps, towards 0.12 eV/Å. Atoms tagged 0 stayed where the potentials put them, and those tagged 2 moved as one body. The undoped stacks' and crystalline oxides' values were calculated beforehand in the DFT code, with the same PAW files. A threshold shift is the vacuum step of a blank, which is the same stack with a layer of HfO₂, less this stack's. In trials with C alone, no chain of bonds joined the silica to the hafnia in 12 of 16 cells. The shift of such a cell is that of two separate faces with the oxide between them, and not of a bonded gate stack. About half of the carbon was free CO₂.", "check_against_measurements": "This method missed its check: for six elements, differences between mean shifts were 0.32 V off, where 0.25 was allowed and predicting no change gives 0.44. That supports a large change's direction, and not its size. The other quantities are unchecked. No measured shift was compared for Ag. No measured shift was compared for C.", "limits": "There is no silicon channel, gate metal or fixed charge, and the layer was put at the interface by hand. The potentials have no explicit long-range electrostatics. PET-MAD's energies favour large dipoles more than r²SCAN's do, so it probably exaggerates differences between layers. The slab's free faces can set its gap. The melt's height is fixed by an assumed volume for each oxide, which the added thickness mostly repeats.", "note": "This is one small glass. Its step scatters from glass to glass by 0.6 to 1.2 V, depending on the layer, so only the mean of many is a prediction. A state's shares are as the DFT code divides it among the atoms, and another division would give other shares.", "zero_of_the_shifts": "The blank only adds HfO₂ to HfO₂, which should shift nothing, yet its vacuum step lies 0.26 ± 0.05 V from that of the stack with no layer, for an unknown cause. So the zero of these shifts is unsure by about that much, and those from the blank were mostly more negative than the measured ones.", "threshold_shift_of_all_cells_V": {"mean": -0.906, "standard_error": 0.093, "cells": 125, "mean_from_the_stack_with_no_layer": -0.631}, "r2SCAN": {"vacuum_step_hafnia_less_silica_eV": 1.275, "slab_gap_eV": 1.695, "highest_filled_state_shares": {"Si": 0.0, "O": 0.49, "Hf": 0.04, "Ag": 0.47, "C": 0.0}, "lowest_empty_state_shares": {"Si": 0.11, "O": 0.5, "Hf": 0.0, "Ag": 0.38, "C": 0.0}, "threshold_shift_V": -3.107, "largest_force_left_eV_per_angstrom": 0.287, "dopants": {"Ag": {"effective_coordination_number": 3.63, "oxygen_bond_angstrom": 2.386, "share_of_its_oxygens_on_Si": 0.39, "share_of_its_oxygens_on_Hf": 0.78}, "C": {"effective_coordination_number": 2.97, "oxygen_bond_angstrom": 1.284, "share_of_its_oxygens_on_Si": 0.0, "share_of_its_oxygens_on_Hf": 1.0}}, "Si_O_Si_bridges": 44, "oxygens_on_one_Si": 8, "O_O_bonds": 0}, "structure_from_the_learned_potentials": {"cell_angstrom": [10.5, 10.5, 29.0], "elements": "Si O O O O Si O Si O O O O O O O O Si O O O O Si Si O Si Si Si Si O O O O O O O O O Si O O O Si Si O O O Si O Si Si Si Si O O Si O O O O O O O Si Si O O Si Si O Si O O Hf O O O Hf O O Hf O Hf Hf Hf O O O Hf Hf Hf O O O O O O O O O O O Hf O Hf Hf O O O Hf Hf O Hf O Hf O O O O O Hf Hf O O O O O Hf O O O O Hf Hf O Hf O O O O O O O Hf Hf Ag O O O O Ag Ag O O Ag C Ag Ag C O", "tags": "111110011001101000000000011101110111111111001001100110110110101100000001212111111121211212121212122122221121111111212222212221112212211122221222111111111111111", "positions_angstrom": [[1.647, 9.965, 11.533], [4.381, 3.276, 13.292], [8.222, 10.03, 12.948], [2.69, 4.718, 11.808], [4.01, 0.028, 10.236], [8.188, 0.898, 6.753], [1.486, 5.811, 5.104], [3.916, 1.1, 11.416], [0.155, 5.957, 11.782], [5.612, 6.841, 7.101], [10.018, 4.666, 8.364], [8.127, 3.362, 10.013], [9.572, 5.713, 14.04], [2.063, 1.444, 7.724], [8.767, 9.41, 10.35], [3.98, 1.221, 5.776], [5.26, 0.381, 6.346], [0.76, 6.857, 7.42], [5.217, 0.581, 7.947], [10.128, 4.132, 5.857], [8.543, 2.496, 7.08], [6.962, 6.324, 7.899], [1.515, 7.2, 6.014], [6.756, 0.891, 5.941], [4.861, 9.972, 9.055], [1.171, 4.857, 11.142], [9.564, 2.558, 10.324], [7.924, 8.578, 13.627], [9.312, 0.175, 5.779], [2.603, 0.615, 12.226], [0.268, 3.516, 10.951], [5.582, 4.338, 11.226], [3.102, 7.544, 6.227], [8.451, 7.522, 12.468], [5.329, 1.143, 12.22], [2.266, 8.518, 11.739], [6.242, 9.376, 9.655], [7.464, 3.227, 15.417], [1.469, 10.382, 9.948], [10.313, 1.75, 9.098], [6.715, 5.539, 9.318], [5.426, 2.008, 13.617], [1.259, 4.335, 5.818], [4.125, 8.691, 8.362], [1.587, 5.572, 9.705], [7.865, 5.227, 7.034], [2.407, 1.551, 6.094], [8.041, 5.16, 11.77], [9.173, 6.062, 12.538], [0.943, 5.465, 8.241], [9.067, 4.085, 7.113], [7.755, 9.184, 9.096], [6.848, 2.69, 13.976], [0.387, 9.993, 7.643], [9.155, 10.322, 11.665], [8.968, 2.684, 15.675], [1.448, 0.438, 5.398], [9.089, 1.411, 11.357], [4.942, 0.942, 14.725], [7.754, 7.709, 8.332], [0.156, 9.977, 12.155], [8.077, 10.421, 8.098], [7.113, 4.567, 10.575], [4.101, 3.82, 11.766], [0.643, 8.482, 5.461], [5.111, 9.277, 6.022], [0.287, 9.986, 6.02], [4.492, 8.036, 6.905], [2.027, 2.975, 5.36], [0.948, 0.635, 8.645], [1.867, 4.512, 7.321], [3.684, 2.582, 10.8], [8.383, 9.666, 22.357], [6.501, 2.634, 16.569], [4.502, 9.659, 23.843], [3.743, 5.381, 15.827], [9.79, 0.807, 19.702], [6.315, 8.188, 19.286], [10.461, 5.736, 16.884], [1.733, 4.907, 16.647], [7.466, 4.881, 15.426], [4.428, 7.686, 19.704], [0.548, 0.905, 23.454], [10.499, 1.775, 16.53], [7.268, 0.917, 22.074], [8.614, 6.233, 20.281], [6.036, 9.486, 16.676], [5.8, 0.912, 23.468], [7.297, 2.544, 18.49], [3.14, 6.15, 22.363], [0.738, 9.844, 19.49], [1.693, 9.652, 23.882], [5.376, 5.829, 19.131], [4.502, 6.154, 23.845], [7.867, 4.434, 18.166], [1.695, 6.15, 23.882], [2.594, 4.481, 18.31], [6.948, 6.166, 23.896], [1.698, 2.651, 23.881], [5.515, 3.007, 19.302], [4.552, 4.41, 21.88], [0.55, 7.903, 23.459], [4.548, 0.907, 21.882], [0.55, 4.402, 23.458], [8.888, 6.319, 15.877], [1.12, 0.677, 14.806], [4.505, 2.662, 23.837], [3.182, 6.193, 20.323], [4.964, 9.457, 15.146], [7.38, 9.548, 18.251], [1.102, 10.297, 16.778], [2.364, 9.742, 18.416], [6.308, 8.6, 13.893], [4.545, 1.139, 19.752], [9.795, 0.917, 21.87], [3.461, 0.853, 18.097], [9.8, 7.911, 21.875], [4.553, 7.902, 21.885], [9.753, 9.666, 23.828], [5.799, 4.412, 23.47], [8.386, 6.166, 22.363], [2.8, 9.766, 15.427], [7.27, 7.914, 22.077], [6.948, 2.663, 23.89], [6.945, 9.664, 23.887], [8.486, 9.775, 20.049], [4.002, 4.416, 19.71], [3.608, 9.691, 20.155], [2.022, 0.902, 22.066], [9.754, 6.16, 23.836], [6.292, 0.613, 18.933], [8.384, 2.667, 22.359], [3.138, 9.653, 22.365], [2.097, 6.751, 15.441], [7.354, 6.203, 18.868], [8.112, 7.455, 17.477], [9.797, 4.414, 21.874], [2.026, 7.901, 22.073], [7.27, 4.419, 22.079], [2.022, 4.402, 22.068], [3.284, 8.04, 18.115], [9.756, 2.662, 23.83], [5.801, 7.91, 23.472], [3.138, 2.654, 22.36], [2.799, 7.561, 9.874], [4.209, 7.393, 14.97], [8.708, 0.741, 17.826], [0.298, 2.134, 18.442], [8.494, 2.392, 20.148], [10.243, 7.776, 19.673], [6.023, 6.081, 14.297], [8.71, 8.144, 14.964], [3.22, 2.609, 20.302], [0.119, 4.107, 19.755], [1.711, 10.405, 15.588], [1.316, 7.603, 13.512], [4.149, 2.402, 16.584], [3.373, 6.532, 15.411], [1.344, 3.132, 16.0]]}, "structure_after_r2SCAN": {"cell_angstrom": [10.5, 10.5, 29.0], "elements": "Si O O O O Si O Si O O O O O O O O Si O O O O Si Si O Si Si Si Si O O O O O O O O O Si O O O Si Si O O O Si O Si Si Si Si O O Si O O O O O O O Si Si O O Si Si O Si O O Hf O O O Hf O O Hf O Hf Hf Hf O O O Hf Hf Hf O O O O O O O O O O O Hf O Hf Hf O O O Hf Hf O Hf O Hf O O O O O Hf Hf O O O O O Hf O O O O Hf Hf O Hf O O O O O O O Hf Hf Ag O O O O Ag Ag O O Ag C Ag Ag C O", "tags": "111110011001101000000000011101110111111111001001100110110110101100000001212111111121211212121212122122221121111111212222212221112212211122221222111111111111111", "positions_angstrom": [[1.605, 9.889, 11.519], [4.22, 3.242, 13.257], [8.161, 9.989, 12.935], [2.616, 4.721, 11.767], [3.987, 0.015, 10.219], [8.188, 0.898, 6.753], [1.486, 5.811, 5.104], [3.844, 1.07, 11.414], [0.036, 5.917, 11.83], [5.612, 6.841, 7.101], [10.018, 4.666, 8.364], [8.076, 3.322, 9.972], [9.312, 5.61, 14.06], [2.063, 1.444, 7.724], [8.763, 9.39, 10.344], [3.98, 1.221, 5.776], [5.26, 0.381, 6.346], [0.76, 6.857, 7.42], [5.217, 0.581, 7.947], [10.128, 4.132, 5.857], [8.543, 2.496, 7.08], [6.962, 6.324, 7.899], [1.515, 7.2, 6.014], [6.756, 0.891, 5.941], [4.861, 9.972, 9.055], [1.079, 4.876, 11.15], [9.526, 2.538, 10.31], [7.77, 8.547, 13.615], [9.312, 0.175, 5.779], [2.56, 0.524, 12.224], [0.214, 3.512, 10.923], [5.483, 4.254, 11.139], [3.102, 7.544, 6.227], [8.339, 7.486, 12.469], [5.245, 1.147, 12.222], [2.158, 8.427, 11.766], [6.24, 9.376, 9.65], [7.176, 3.089, 15.555], [1.433, 10.365, 9.949], [10.298, 1.743, 9.078], [6.669, 5.518, 9.29], [5.236, 1.975, 13.653], [1.259, 4.335, 5.818], [4.125, 8.691, 8.362], [1.51, 5.62, 9.724], [7.865, 5.227, 7.034], [2.407, 1.551, 6.094], [7.933, 5.119, 11.725], [9.026, 6.006, 12.551], [0.943, 5.465, 8.241], [9.067, 4.085, 7.113], [7.753, 9.182, 9.098], [6.635, 2.664, 14.048], [0.387, 9.993, 7.643], [9.109, 10.296, 11.677], [8.624, 2.426, 15.794], [1.448, 0.438, 5.398], [9.073, 1.381, 11.342], [4.673, 0.888, 14.694], [7.754, 7.709, 8.332], [0.113, 9.933, 12.17], [8.077, 10.421, 8.098], [7.027, 4.512, 10.543], [3.999, 3.782, 11.735], [0.643, 8.482, 5.461], [5.111, 9.277, 6.022], [0.287, 9.986, 6.02], [4.492, 8.036, 6.905], [2.027, 2.975, 5.36], [0.948, 0.635, 8.645], [1.867, 4.512, 7.321], [3.55, 2.536, 10.785], [7.825, 9.234, 22.359], [6.104, 2.471, 16.586], [3.944, 9.227, 23.845], [3.354, 5.347, 15.54], [9.297, 0.399, 19.706], [5.75, 7.803, 19.19], [10.257, 5.823, 16.974], [1.496, 4.91, 16.612], [7.309, 4.744, 15.614], [3.897, 7.251, 19.713], [-0.01, 0.473, 23.456], [10.264, 1.661, 16.537], [6.71, 0.485, 22.076], [8.032, 5.868, 20.273], [5.636, 9.246, 16.602], [5.242, 0.48, 23.469], [6.813, 2.104, 18.529], [2.582, 5.718, 22.365], [0.226, 9.449, 19.353], [1.135, 9.22, 23.883], [4.939, 5.426, 19.259], [3.944, 5.722, 23.846], [7.44, 4.015, 18.294], [1.136, 5.718, 23.884], [2.561, 4.117, 18.005], [6.389, 5.734, 23.897], [1.139, 2.219, 23.882], [5.031, 2.568, 19.354], [3.994, 3.978, 21.881], [-0.008, 7.471, 23.46], [3.99, 0.475, 21.884], [-0.009, 3.97, 23.459], [8.69, 6.29, 15.904], [1.063, 0.764, 14.873], [3.947, 2.23, 23.838], [2.64, 5.74, 20.292], [4.698, 9.379, 15.021], [6.892, 9.191, 18.297], [0.726, 10.039, 16.643], [1.883, 9.31, 18.346], [6.165, 8.617, 13.84], [3.998, 0.723, 19.762], [9.237, 0.485, 21.872], [2.983, 0.43, 18.062], [9.242, 7.479, 21.876], [3.994, 7.47, 21.887], [9.194, 9.234, 23.83], [5.241, 3.98, 23.471], [7.827, 5.734, 22.365], [2.546, 9.624, 15.402], [6.712, 7.482, 22.079], [6.39, 2.231, 23.891], [6.387, 9.232, 23.888], [8.001, 9.351, 20.055], [3.555, 3.986, 19.742], [3.05, 9.254, 20.113], [1.463, 0.47, 22.068], [9.196, 5.728, 23.838], [5.754, 0.203, 18.969], [7.825, 2.235, 22.36], [2.58, 9.221, 22.366], [1.734, 6.743, 15.18], [6.856, 5.833, 18.814], [7.646, 7.159, 17.435], [9.239, 3.982, 21.875], [1.468, 7.469, 22.075], [6.712, 3.987, 22.08], [1.464, 3.97, 22.07], [2.739, 7.552, 18.083], [9.198, 2.23, 23.832], [5.243, 7.478, 23.474], [2.58, 2.222, 22.361], [3.095, 7.429, 10.131], [3.883, 7.333, 14.709], [8.146, 0.405, 17.917], [-0.148, 1.779, 18.462], [7.99, 1.976, 20.176], [9.887, 7.277, 19.706], [5.674, 5.96, 15.04], [8.579, 8.125, 14.956], [2.686, 2.207, 20.276], [-0.827, 3.901, 19.625], [1.488, 10.311, 15.58], [0.643, 7.981, 13.638], [3.725, 2.252, 16.773], [2.987, 6.514, 15.125], [0.847, 3.218, 16.021]]}, "run_times": ["melt and quench of 2 cells with the learned potential PET-MAD, 64 runs (159 atoms): 2,135 to 7,452 s each on 4 vCPUs (AMD EPYC, Intel Xeon).", "r²SCAN relaxation, 126 runs (159 atoms): 114 to 886 s each on 16 vCPUs (AMD EPYC, Intel Xeon).", "HSE06 single point, 4 runs (159 atoms): 567 to 666 s each on 16 vCPUs (AMD EPYC, Intel Xeon)."]}